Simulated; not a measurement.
{"formula": "LiNb3O8", "space_group": "C2/c", "property": "dielectric response", "method": {"name": "r²SCAN perturbation theory, at 0 K", "program": "dft", "known_error": "In our tests against measurements, in r²SCAN, electronic permittivities over 5, in transition metals' compounds, were typically 16% too high (12 crystals), and static ones from 20 to 40 were 16% off (20, mostly measured at room temperature)."}, "notes": ["The indices and the reflectance, at normal incidence, hold well below the gap and above the vibrations, and the polarisability is by Clausius and Mossotti's relation. A single permittivity is a mean over directions, and the single index and the reflectance follow from the mean electronic permittivity. The principal indices are listed lowest first, and the birefringence is their spread.", "Tensors have x along a and y in the plane of a and b, and a Born tensor is that of the atom at its site's listed position, with a row for each direction of the field. An element's sites are numbered in the structure's order.", "The listed frequencies are harmonic, at Γ and transverse, with each degenerate set given once. Stability away from Γ wasn't calculated.", "The remaining notes are on the crystal's structure and ground state.", "In a wide-gap oxide of Ti, V, Nb, Ta, Mo or W, the gap in r²SCAN is typically 0 to 15% below the measured edge of absorption, by our tests."], "caution": "Some of these results are doubtful; see the notes after them.", "values": {"static_permittivity": 30.1, "electronic_permittivity": 5.19, "ionic_permittivity": 24.9, "refractive_index": 2.28, "principal_refractive_indices": [2.221, 2.234, 2.378], "birefringence": 0.157, "reflectance_below_the_gap": 0.152, "electronic_polarisability_Å3_per_formula_unit": 19.2, "static_permittivity_tensor": [[29.1, 0, 4.9], [0, 24.8, 0], [4.9, 0, 36.5]], "electronic_permittivity_tensor": [[5.23, 0, 0.32], [0, 4.93, 0], [0.32, 0, 5.42]], "born_charges_e": [{"site": "Li", "mean": 1.35, "tensor": [[1.51, 0, 0.06], [0, 1.19, 0], [-0.04, 0, 1.35]]}, {"site": "Nb1", "mean": 7.51, "tensor": [[8.52, 0, 0.19], [0, 6.78, 0], [0.76, 0, 7.22]]}, {"site": "Nb2", "mean": 6.36, "tensor": [[5.75, -0.79, 0.69], [0.41, 6.15, -1.39], [0.52, 1.29, 7.2]]}, {"site": "O1", "mean": -2.81, "tensor": [[-3.2, 2.52, -0.51], [2.01, -3.62, 0.41], [-0.5, 0.29, -1.62]]}, {"site": "O2", "mean": -2.79, "tensor": [[-3.11, -0.55, -2.04], [-0.89, -1.8, -0.6], [-2.21, -0.59, -3.47]]}, {"site": "O3", "mean": -2.71, "tensor": [[-2.88, -1.14, 1.34], [-1.3, -2.31, 0.48], [1.42, 0.4, -2.94]]}, {"site": "O4", "mean": -2.48, "tensor": [[-1.58, 0.19, 0.4], [0.06, -2.41, 1.44], [0.41, 1.57, -3.45]]}], "infrared_active_frequencies_cm-1": [170, 182, 188, 196, 204, 208, 210, 214, 228, 243, 250, 260, 284, 309, 313, 316, 339, 341, 379, 403, 420, 430, 451, 474, 523, 560, 569, 576, 629, 636, 823, 854, 880], "permittivity_that_each_adds": [0.01, 0.25, 0.46, 2.55, 2.08, 1.09, 0.76, 5.84, 0.41, 1.16, 0.01, 2.43, 0.36, 1.09, 0.19, 0.65, 0.27, 0.14, 0.0, 0.26, 0.42, 0.42, 0.78, 0.06, 0.1, 1.18, 1.37, 0.0, 0.51, 0.06, 0.02, 0.0, 0.01], "other_optical_frequencies_cm-1": [68, 106, 120, 129, 161, 161, 185, 186, 195, 216, 225, 240, 259, 283, 287, 292, 331, 339, 356, 364, 380, 408, 413, 416, 429, 452, 484, 499, 544, 557, 615, 643, 679, 710, 820, 891], "highest_polar_longitudinal_frequency_cm-1": 897}, "measured": ["Measured on LiNb3O8 (P21/c): static permittivity 34 (ceramic, at microwave frequency)."], "structure": {"cell": {"a": 9.47, "b": 11.601, "c": 5.021, "beta": 90.96}, "sites": [["Li", "4e", 0, 0.1607, 0.25], ["Nb", "4e", 0, 0.6622, 0.25], ["Nb", "8f", 0.237, 0.0908, 0.7494], ["O", "8f", 0.1154, 0.197, 0.6016], ["O", "8f", 0.1182, 0.3202, 0.074], ["O", "8f", 0.1311, 0.4363, 0.5779], ["O", "8f", 0.1469, 0.0493, 0.0656]], "relaxed_in": "r²SCAN", "starting_structure": "a guess, made by putting other elements into another crystal's structure, and relaxing or resizing it with learned potentials"}, "ground_state": {"method": "r²SCAN", "program": "dft", "energy_above_hull_meV_per_atom": 0, "magnetic_order": "none"}, "notes_on_the_results": {"notes": ["The k-mesh may be coarse for the vibrations. It wasn't refined further, since a small error in their forces would change the static permittivity by under 4%.", "Of the 24.9 that the ions add to the mean permittivity, 5.84 comes from the vibration at 214 cm⁻¹ (kinetic energy 73% O and 27% Nb), 2.55 from that at 196 cm⁻¹ (55% Nb and 45% O) and 2.43 from that at 260 cm⁻¹ (44% O, 43% Nb and 13% Li). The lowest vibration that adds 0.1 or more is at 182 cm⁻¹ (51% Nb and 43% O), and adds 0.25. The polar vibrations' mean frequency, weighted by what each adds and taken over inverse squares, is 244 cm⁻¹.", "The lowest optical vibration's kinetic energy is 95% Nb, and the highest one's 96% O.", "The structure's symmetry forbids piezoelectricity."]}, "run_times": {"this_property": ["r²SCAN DFPT Γ-point phonons, permittivity and Born charges with their ground state (24 atoms, 36 k-points, further k-points of its own for the field's response): 47 s on 16 vCPUs (AMD EPYC)."]}}